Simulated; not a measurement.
{"formula": "Ba6Au3Sb", "space_group": "P2_1/m", "property": "band gap", "method": {"name": "HSE06, without phonons or spin–orbit coupling", "program": "dft", "known_error": "In our tests HSE06 closed several narrow gaps, of up to 0.3 eV, and an optical one of 0.75 eV. A zero can also be false where the real crystal has a lower symmetry."}, "values": {"band_gap_eV": 0.0, "band_gap_with_spin_orbit_eV": null}, "structure": {"cell": {"a": 13.369, "b": 4.833, "c": 13.805, "beta": 107.85}, "sites": [["Ba", "2e", 0.0247, 0.25, 0.3888], ["Ba", "2e", 0.1045, 0.25, 0.9381], ["Ba", "2e", 0.3806, 0.25, 0.5405], ["Ba", "2e", 0.5789, 0.25, 0.9012], ["Ba", "2e", 0.696, 0.25, 0.2424], ["Ba", "2e", 0.7654, 0.25, 0.7291], ["Au", "2e", 0.0628, 0.25, 0.1658], ["Au", "2e", 0.3456, 0.25, 0.9234], ["Au", "2e", 0.816, 0.25, 0.4982], ["Sb", "2e", 0.4497, 0.25, 0.3074]], "relaxed_in": "r²SCAN", "starting_structure": "a calculated one from the Alexandria database"}, "ground_state": {"method": "r²SCAN", "program": "dft", "energy_above_hull_meV_per_atom": 41, "band_gap_eV": 0.0, "band_gap_with_spin_orbit_eV": 0.0, "magnetic_order": "none"}, "notes_on_the_results": {"notes": ["HSE06 with spin–orbit coupling wasn't run, since so plain a metal would have no gap with it either."]}, "run_times": {"this_property": ["HSE06 single point with band energies (20 atoms, 15 k-points, bands at 16 k-points): 1.8 min on 32 vCPUs (Intel Xeon)."]}}